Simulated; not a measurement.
{"formula": "ZnMn2GeO6", "space_group": "R3", "property": "surface energy and band edges", "of": {"face": "(0 0 0 1)", "terminations": ["Mn, with 3 O at 0.90 Å beneath it as cut", "Zn, with 3 O at 0.74 Å beneath it as cut"]}, "method": {"name": "r²SCAN+U (U = 1.7 eV on Mn) on a slab", "program": "dft"}, "notes": ["The cut breaks 13.8 Mn–O (2.24 Å) and 13.8 Zn–O (2.37 Å) bonds per nm², for the two new faces together.", "The slab's two sides differ, so its energy and stress are their means, and any pair of numbers is in the order of the terminations.", "With a U, the d or f electrons at a face may have several states, and no other was sought.", "The slab is bare and stoichiometric. A learned potential (PET-OMat) chose its cut.", "The remaining notes are on the crystal's structure and ground state.", "In our tests on oxides, the gap in r²SCAN with a U missed measured ones by 0.5 eV on average, and was about as often too wide as too narrow.", "r²SCAN+U can choose the wrong magnetic order, or give one to a crystal that really has none."], "caution": "Some of these results are doubtful; see the notes after them.", "structure": {"cell": {"a": 5.006, "c": 14.034}, "sites": [["Zn", "3a", 0, 0, 0], ["Mn", "3a", 0, 0, 0.2114], ["Mn", "3a", 0, 0, 0.7312], ["Ge", "3a", 0, 0, 0.5273], ["O", "9b", 0.0116, 0.3789, 0.7954], ["O", "9b", 0.043, 0.6917, 0.2806]], "relaxed_in": "r²SCAN+U (U = 1.7 eV on Mn)", "starting_structure": "a calculated one from the Alexandria database", "slab": {"atoms": 50, "thickness_A": 23.4, "surface_cell": {"a": 5.01, "b": 5.01, "gamma": 120.0}}}, "values": {"mean_surface_energy_J_per_m2": null, "ionisation_energy_eV": null, "electron_affinity_eV": null}, "ground_state": {"method": "r²SCAN+U", "program": "dft", "energy_above_hull_meV_per_atom": 43, "magnetic_order": "ferromagnetic"}, "notes_on_the_results": {"notes": ["As cut, the slab has an electric field inside, from a polar cut or from charge that passes between its sides, and it wasn't relaxed. Another termination of this face needn't have one. Such a field tilts a slab's levels, and makes its energy depend on its thickness. So its figures are unreliable, and none is given as a value.", "The remaining notes are on the crystal's structure and ground state.", "The gap depends on the magnetic order: on the k-points of the final runs in r²SCAN+U, an order with opposed spins at +0.6 meV per Mn has a gap about 0.4 eV wider than the given order's."], "on_the_method": {"known_error": "None applies, since it gives no value."}}, "run_times": {"this_property": ["The learned potential PET-OMat, first guess at the structure, which DFT may not use (10 atoms): 8 s on 4 vCPUs (Intel Xeon).", "The learned potential PET-OMat, screening and relaxations of candidate slabs, 3 runs (at most 96 atoms): from 73 s (1 face) to 6.8 min (14 faces) on 16 vCPUs (AMD EPYC), summing to 11 min.", "r²SCAN+U single point, 14 runs (spin-polarised): from 11 s (20 atoms, 54 k-points) to 11 min (90 atoms, 55 k-points, cell with vacuum) on 16 vCPUs, summing to 39 min.", "r²SCAN+U single point, 3 runs (10 atoms, spin-polarised): from 36 s (96 k-points) to 45 s (108 k-points) on 4 vCPUs (Intel Xeon), summing to 2.0 min.", "r²SCAN+U single point, 2 runs (120 atoms, 48 k-points, spin-polarised, cell with vacuum): 16 to 22 min each on 32 vCPUs (Intel Xeon).", "r²SCAN+U relaxation in a fixed cell, 3 runs (spin-polarised, cell with vacuum): from 2.1 min (80 atoms, 6 k-points, 8 steps) to 13 min (120 atoms, 20 k-points, 8 steps) on 16 vCPUs (AMD EPYC), summing to 18 min.", "r²SCAN+U single point with band energies (120 atoms, 48 k-points, bands at 17 k-points, spin-polarised, cell with vacuum): 7.6 min on 32 vCPUs (AMD EPYC).", "r²SCAN+U single point with band energies (10 atoms, 4×4×4 k-mesh, bands at 1 k-point, spin-polarised): 13 s on 4 vCPUs (Intel Xeon).", "HSE06 single point with band energies (10 atoms, 4×4×4 k-mesh, bands at 2 k-points, spin-polarised): 30 s on 16 vCPUs (AMD EPYC).", "HSE06 single point (80 atoms, 6 k-points, spin-polarised, cell with vacuum): 11 min on 16 vCPUs (AMD EPYC).", "Together these used 45 vCPU-hours.", "These runs were for 4 cuts of its faces together."]}}